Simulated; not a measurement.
{"formula": "BaAu2Sb2", "space_group": "P2_1/m", "property": "orbital make-up of the electronic states", "method": {"name": "r²SCAN+rVV10, with Löwdin's projections of the states", "program": "our DFT code", "known_error": "In our tests on 61 crystals, our DFT code and VASP agreed within 0.05 eV on a centre and 1 point on a share nine times in ten, but another choice of orbitals often changes a share by 10 to 60% of itself, and typically moves a centre by 0.1 eV, or by 0.3 for an early metal's d and 0.7 for a metal's p."}, "notes": ["Our DFT code projects the states on free atoms' orbitals, made orthogonal by Löwdin's method, and our own script averages over energy, so counts and shares are approximate.", "A shell's centre is the mean energy of the middle 80% of its filled states, over all its element's atoms, and its marks are the means around their 10% and 90% points. Its count includes its share of the bonds, so a formally empty shell has one too.", "Energies are from the Fermi level, and states are counted down to −12 eV, or −17 for Ba 5p, Sb 5s and Sb 5p. A shell may have gaps between its marks, so its centre is a mean and needn't be a level. Weight in a distant band can pull a mark far out, and the centre too.", "Densities of states are of both spins, and are converged to about 5%, except beside narrow peaks and in dips. Those at the Fermi level are averaged over about 0.1 eV, so beside a steep edge they take in its tail.", "The rest of the states lies in shells that aren't named, such as most elements' outer s, or in no orbital, as between the atoms. Most metals' empty p shells aren't projected on, so their neighbours' counts and shares take in part of that weight.", "The empty d shell of Ba is projected on for the shares, and not for the counts.", "The d shell of Ba is wide enough to take in part of the neighbours' states, so its weight at the Fermi level can be too high.", "These states are calculated without spin–orbit coupling, which would split Au 5d, Ba 5p and Sb 5p."], "structure": {"cell": {"a": 4.939, "b": 4.823, "c": 11.026, "beta": 91.2}, "sites": [["Ba", "2e", 0.2395, 0.25, 0.2443], ["Au", "2e", 0.2461, 0.25, 0.6309], ["Au", "2e", 0.8108, 0.25, 0.0023], ["Sb", "2e", 0.3034, 0.25, 0.8761], ["Sb", "2e", 0.7455, 0.25, 0.5008]], "relaxed_in": "r²SCAN+rVV10", "starting_structure": "a calculated one from the Materials Project"}, "values": {"filled_shells": {"Ba 5p": {"electrons_per_atom": 6.0, "centre_eV": -13.89, "lower_mark_eV": -14.0, "upper_mark_eV": -13.3}, "Au 5d": {"electrons_per_atom": 9.7, "centre_eV": -4.93, "lower_mark_eV": -6.0, "upper_mark_eV": -3.3}, "Sb 5s": {"electrons_per_atom": 1.8, "centre_eV": -9.52, "lower_mark_eV": -11.2, "upper_mark_eV": -3.2}, "Sb 5p": {"electrons_per_atom": 3.9, "centre_eV": -3.28, "lower_mark_eV": -6.5, "upper_mark_eV": -0.7}}, "states_at_the_fermi_level_per_eV_per_atom": 0.36, "mean_states_per_eV_per_atom_in_ranges_from_the_fermi_level": {"−1.5 to 0 eV": 0.44, "−0.3 to 0 eV": 0.33, "0 to 0.3 eV": 0.3, "0 to 1.5 eV": 0.25}, "shares_at_the_fermi_level_percent": {"Sb 5p": 58, "Au 5d": 15, "Ba 5d": 13, "Sb 5s": 4, "the rest": 9}, "states_at_the_fermi_level_per_eV_per_atom_of_its_element": {"Ba 5d": 0.24, "Au 5d": 0.13, "Sb 5s": 0.038, "Sb 5p": 0.53}}, "ground_state": {"method": "r²SCAN+rVV10", "program": "our DFT code", "energy_above_hull_meV_per_atom": 0, "magnetic_order": "none"}, "notes_on_the_results": {"notes": ["Within 1.5 eV of the Fermi level the density of states, per eV and atom and averaged over about 0.1 eV, is highest (0.56) at −1.30 eV. Within 1.5 eV of the Fermi level it is lowest (0.18) at +0.70 eV."]}, "run_times": {"this_property": ["Our DFT code, r²SCAN+rVV10 single point with density of states, 2 runs (10 atoms, 224 k-points, 1,092-point k-mesh for the density of states): 38 to 43 s each on 16 vCPUs (AMD EPYC).", "Of these, the runs added for the analysis of the shells used 11 vCPU-minutes.", "Of these, the runs added for the analysis of the Fermi level used 10 vCPU-minutes."]}}